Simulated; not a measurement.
{"material": "amorphous In₆₂Al₃₈ oxide", "family": "amorphous oxide semiconductors", "design": {"base": "In", "second": "Al", "second_percent": 38, "third": null, "third_percent": 0, "fourth": null, "fourth_percent": 0}, "nominal_atomic_percent": {"Al": 15.2, "In": 24.8, "O": 60.0}, "method": "One cell of this glass, which learned potentials quenched from the melt and DFT then relaxed. One cell's values scatter about the glass's. Springs kept the hot anions from pairing. So fast a quench leaves more disorder than a real glass has, and the composition may really crystallise or unmix. VASP then calculated the cells in r²SCAN+rVV10 at one k-point, without spin. A cell counts as relaxed if no force is over 0.15 eV/Å. A learned potential proposes how the ions follow a strain or a field, and directions in which it slides are pinned. That can leave one cell's modulus a fifth too high. The moduli are Voigt's averages, an upper bound. Neighbours are counted within 1.32 times the cation's usual distance to its three nearest anions, and their means are over the cations. The mean bond length averages each kind of bond's median. The formation energy is from the elements' crystals and molecules, whose runs had their own cutoff and k-meshes, with no correction. The electrons' responses are plain r²SCAN's. The spectrum is of independent electrons on a finer mesh, with the empty bands raised by HSE06's shift. Tauc's line is fitted where α is 30,000 to 200,000 per cm, and no gap is given where it ends well below the cells' lowest transitions. The index is at 633 nm, from ε∞ in a finite field, with that spectrum's dispersion.", "check_against_measurements": {"summary": "Against measurements on dense films and bulk glasses of oxides and oxynitrides, this method's mean error, and its root-mean-square error in a change, were: density 1% low and 5% (45 cases); Young's modulus 18% low and 21% (29 cases); index 1% high and 3% (34 cases); dielectric constant κ 3% low and 37% (76 cases); Tauc gap 13% low and 23% (31 cases, and 1 with no value). Over amorphous materials of all sorts, they were 1% high and 2% for 50 bond lengths, and 1% high and 13% for 53 coordination numbers. No formation energy or thermal conductivity was compared.", "properties": {"density": {"bar": "met", "least_change_taken_as_resolved": "12%"}, "Young's modulus": {"bar": "missed, with an error in a change of 21% (23% among films), against a bar of 11% and 64% for predicting no change", "least_change_taken_as_resolved": "26%"}, "refractive index": {"bar": "missed, with an error in a change of 4.1% among films, against a bar of 3.5% and 19% for predicting no change", "least_change_taken_as_resolved": "7%"}, "dielectric constant κ": {"bar": "missed, with an error in a change of 37% (45% among films), against a bar of 15% and 90% for predicting no change", "least_change_taken_as_resolved": "57%"}, "mean bond length": {"bar": "missed, with an error in a change of 2.7% among films, against a bar of 2% and 22% for predicting no change", "least_change_taken_as_resolved": "4%"}, "mean coordination number": {"bar": "missed, with an error in a change of 13% (15% among films), against a bar of 10% and 69% for predicting no change", "least_change_taken_as_resolved": "17%"}}}, "atoms_in_the_cell": {"Al": 15, "In": 25, "O": 60}, "density_g_per_cm3": 5.824, "youngs_modulus_gpa": 133.914, "mean_coordination": 5.35, "mean_bond_length_angstrom": 2.053, "formation_energy_ev_per_atom": -2.318, "static_dielectric_constant": 15.272, "refractive_index": 1.973, "bulk_modulus_gpa": 119.282, "shear_modulus_gpa": 51.0, "electronic_dielectric_constant": 3.737, "hse06_gap_between_levels_at_gamma_ev": 2.634, "failures": [], "structure_from_the_learned_potential": {"cubic_cell_side_angstrom": 10.659, "positions_angstrom": {"Al": [[4.604, 5.618, 6.788], [8.653, 2.201, 10.315], [3.981, 8.288, 7.45], [4.079, 0.73, 6.797], [1.836, 9.309, 10.071], [2.128, 3.409, 7.283], [4.504, 9.879, 1.549], [4.806, 5.627, 9.522], [0.338, 3.432, 4.668], [0.419, 1.333, 9.102], [4.0, 4.518, 1.53], [7.144, 3.997, 5.285], [10.564, 0.414, 1.097], [6.257, 7.552, 1.107], [8.896, 2.355, 3.133]], "In": [[7.799, 10.053, 1.155], [6.457, 3.281, 8.524], [6.075, 10.416, 9.068], [1.594, 6.673, 8.696], [3.813, 3.58, 4.74], [9.562, 9.791, 3.87], [7.426, 4.76, 0.909], [6.154, 1.004, 4.191], [6.91, 9.223, 6.166], [9.341, 9.401, 8.67], [2.055, 6.364, 5.124], [3.449, 2.216, 9.906], [2.842, 1.729, 2.553], [2.773, 7.067, 1.58], [9.919, 7.468, 0.749], [10.04, 4.042, 8.148], [8.131, 6.657, 3.419], [5.973, 1.984, 1.334], [1.364, 9.525, 6.65], [7.528, 6.851, 8.525], [4.997, 6.945, 3.873], [8.841, 1.346, 6.53], [9.699, 6.591, 5.994], [0.48, 4.161, 1.249], [1.795, 9.592, 3.079]], "O": [[9.657, 7.773, 4.238], [8.524, 8.121, 7.061], [3.381, 9.781, 6.479], [2.672, 3.371, 1.092], [9.125, 0.287, 10.504], [6.419, 6.066, 2.324], [4.474, 0.899, 8.51], [3.722, 5.324, 3.108], [4.17, 0.946, 0.735], [1.044, 6.143, 0.781], [4.742, 2.405, 3.256], [6.04, 5.467, 7.936], [5.888, 9.337, 0.22], [7.828, 8.155, 1.835], [5.598, 0.402, 6.003], [9.703, 2.109, 4.805], [7.769, 10.583, 7.806], [6.656, 7.847, 4.63], [2.809, 9.057, 0.845], [5.686, 8.626, 7.855], [1.371, 4.663, 8.616], [0.721, 10.05, 4.804], [0.458, 8.188, 9.711], [10.561, 9.229, 1.763], [2.407, 7.649, 3.54], [2.671, 8.755, 8.634], [6.291, 6.423, 10.322], [1.871, 2.163, 8.603], [10.233, 3.505, 2.941], [8.409, 8.135, 9.965], [0.069, 0.013, 7.764], [9.504, 2.071, 8.533], [0.538, 3.25, 6.517], [8.14, 3.936, 9.704], [5.491, 3.886, 0.888], [4.82, 8.082, 2.067], [9.119, 0.64, 2.444], [4.101, 7.142, 5.893], [1.051, 7.43, 6.712], [6.846, 1.633, 9.945], [1.078, 0.194, 10.294], [7.45, 3.005, 6.743], [9.159, 5.693, 1.555], [3.796, 5.805, 0.323], [10.477, 2.412, 0.138], [4.496, 3.849, 9.041], [3.816, 6.534, 8.297], [7.31, 2.791, 3.968], [3.011, 4.804, 6.383], [6.201, 0.123, 2.308], [0.369, 5.281, 4.878], [8.008, 10.615, 4.996], [1.1, 0.781, 2.306], [9.366, 5.902, 7.972], [1.974, 3.046, 4.007], [5.485, 4.691, 5.431], [8.224, 5.324, 5.053], [3.35, 2.264, 6.396], [8.038, 2.689, 1.414], [3.676, 10.445, 3.074]]}}, "structure_relaxed_by_dft": {"cubic_cell_side_angstrom": 10.649, "positions_angstrom": {"Al": [[4.597, 5.605, 6.788], [8.642, 2.191, 10.304], [3.984, 8.273, 7.45], [4.077, 0.732, 6.795], [1.836, 9.302, 10.067], [2.118, 3.405, 7.278], [4.504, 9.862, 1.554], [4.802, 5.617, 9.509], [0.335, 3.43, 4.654], [0.413, 1.334, 9.095], [3.995, 4.515, 1.516], [7.14, 3.994, 5.275], [10.556, 0.442, 1.093], [6.236, 7.541, 1.102], [8.887, 2.353, 3.122]], "In": [[7.801, 10.029, 1.152], [6.45, 3.27, 8.509], [6.072, 10.394, 9.067], [1.596, 6.651, 8.722], [3.809, 3.575, 4.733], [9.556, 9.792, 3.867], [7.42, 4.759, 0.905], [6.147, 0.994, 4.182], [6.909, 9.222, 6.161], [9.337, 9.399, 8.661], [2.047, 6.354, 5.136], [3.442, 2.208, 9.894], [2.848, 1.728, 2.542], [2.764, 7.058, 1.588], [9.908, 7.466, 0.743], [10.013, 4.042, 8.135], [8.117, 6.664, 3.417], [5.971, 1.98, 1.33], [1.373, 9.52, 6.649], [7.51, 6.859, 8.516], [4.98, 6.943, 3.879], [8.855, 1.339, 6.524], [9.696, 6.596, 5.995], [0.478, 4.158, 1.237], [1.8, 9.581, 3.077]], "O": [[9.653, 7.77, 4.233], [8.523, 8.123, 7.049], [3.394, 9.766, 6.479], [2.666, 3.369, 1.08], [9.121, 0.292, 10.489], [6.406, 6.047, 2.33], [4.472, 0.896, 8.508], [3.717, 5.313, 3.097], [4.162, 0.936, 0.737], [1.047, 6.139, 0.76], [4.747, 2.41, 3.243], [6.031, 5.461, 7.928], [5.868, 9.312, 0.229], [7.812, 8.132, 1.832], [5.603, 0.416, 6.008], [9.701, 2.098, 4.79], [7.765, 10.581, 7.802], [6.641, 7.86, 4.615], [2.799, 9.053, 0.863], [5.694, 8.605, 7.856], [1.358, 4.645, 8.61], [0.727, 10.035, 4.805], [0.452, 8.194, 9.692], [10.543, 9.227, 1.754], [2.397, 7.636, 3.551], [2.688, 8.756, 8.644], [6.28, 6.411, 10.313], [1.868, 2.156, 8.589], [10.224, 3.507, 2.931], [8.384, 8.146, 9.959], [0.068, 0.027, 7.748], [9.493, 2.071, 8.531], [0.527, 3.246, 6.505], [8.134, 3.928, 9.694], [5.479, 3.879, 0.858], [4.806, 8.067, 2.071], [9.112, 0.644, 2.431], [4.099, 7.133, 5.893], [1.056, 7.418, 6.728], [6.838, 1.623, 9.939], [1.079, 0.196, 10.282], [7.461, 3.005, 6.734], [9.162, 5.684, 1.535], [3.792, 5.808, 0.318], [10.468, 2.387, 0.149], [4.482, 3.844, 9.014], [3.805, 6.526, 8.291], [7.304, 2.788, 3.96], [3.0, 4.796, 6.382], [6.2, 0.115, 2.297], [0.359, 5.278, 4.871], [8.001, 10.609, 4.986], [1.11, 0.776, 2.304], [9.348, 5.904, 7.977], [1.974, 3.046, 3.993], [5.479, 4.683, 5.429], [8.216, 5.329, 5.05], [3.345, 2.263, 6.391], [8.028, 2.691, 1.411], [3.689, 10.432, 3.089]]}}, "run_times": ["melt and quench on the learned potential PET-MAD-S 1.6 (with VASP's single points, to correct its pressure), 5 runs (100 atoms): 3,050 to 4,756 s each on 16 vCPUs (AMD EPYC, Intel Xeon).", "r²SCAN+rVV10 relaxation in VASP, 6 runs (100 atoms): 557 to 2,786 s each on 16 vCPUs (AMD EPYC, Intel Xeon).", "r²SCAN response to a field in VASP, 4 runs (100 atoms): 1,292 to 2,407 s each on 16 vCPUs (AMD EPYC).", "r²SCAN+rVV10 force constants in VASP, 4 runs (100 atoms): 654 to 868 s each on 16 vCPUs (AMD EPYC, Intel Xeon).", "r²SCAN+rVV10 elastic constants in VASP, 6 runs (100 atoms): 997 to 1,945 s each on 16 vCPUs (AMD EPYC, Intel Xeon).", "HSE06 levels in VASP, 4 runs (100 atoms): 154 to 231 s each on 16 vCPUs (AMD EPYC).", "r²SCAN optical spectrum in VASP, 4 runs (100 atoms): 939 to 1,636 s each on 16 vCPUs (AMD EPYC).", "melt and quench on the learned potential PET-MAD-S 1.6 (100 atoms): 2,505 s on 16 vCPUs (AMD EPYC)."]}